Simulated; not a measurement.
{"formula": "C15H17AuBrN5", "space_group": "P-1", "property": "orbital make-up of the electronic states", "method": {"name": "r²SCAN+rVV10, with Löwdin's projections of the states", "program": "our DFT code", "known_error": "In our tests on 61 crystals, our DFT code and VASP agreed within 0.05 eV on a centre and 1 point on a share nine times in ten, but another choice of orbitals often changes a share by 10 to 60% of itself, and typically moves a centre by 0.1 eV, or by 0.3 for an early metal's d and 0.7 for a metal's p."}, "notes": ["Our DFT code projects the states on free atoms' orbitals, made orthogonal by Löwdin's method, and our own script averages over energy, so counts and shares are approximate.", "A shell's centre is the mean energy of the middle 80% of its filled states, over all its element's atoms, and its marks are the means around their 10% and 90% points. Its count includes its share of the bonds, so a formally empty shell has one too.", "Energies are from the valence-band top, and states are counted down to −12 eV. A shell may have gaps between its marks, so its centre is a mean and needn't be a level. Weight in a distant band can pull a mark far out, and the centre too.", "The shares of the highest filled and the lowest empty state are means over any states that are degenerate with them. Those within 0.3 eV can differ, since a flatter band nearby can outweigh that state.", "The rest of the states lies in shells that aren't named, such as most elements' outer s, or in no orbital, as between the atoms. Most metals' empty p shells aren't projected on, so their neighbours' counts and shares take in part of that weight.", "These states are calculated without spin–orbit coupling, which would split Au 5d and Br 4p.", "The remaining notes are on the crystal's structure and ground state.", "In a crystal of molecules, the gap in r²SCAN+rVV10 was typically 35 to 45% narrower than by G₀W₀ in our tests."], "caution": "Some of these results are doubtful; see the notes after them.", "structure": {"cell": {"a": 8.06, "b": 10.839, "c": 11.255, "alpha": 114.53, "beta": 102.64, "gamma": 101.26}, "sites": [["Au", "2i", 0.2544, 0.4882, 0.0346], ["C", "2i", 0.1662, 0.1735, 0.6274], ["C", "2i", 0.1879, 0.4301, 0.7014], ["C", "2i", 0.1736, 0.0929, 0.6926], ["C", "2i", 0.1792, 0.8091, 0.1239], ["C", "2i", 0.2188, 0.3179, 0.8534], ["C", "2i", 0.2076, 0.7911, 0.9024], ["C", "2i", 0.2379, 0.1417, 0.9379], ["C", "2i", 0.2862, 0.6562, 0.2162], ["C", "2i", 0.2915, 0.8099, 0.0336], ["C", "2i", 0.2965, 0.8727, 0.3737], ["C", "2i", 0.312, 0.7982, 0.8212], ["C", "2i", 0.3562, 0.8049, 0.4437], ["C", "2i", 0.3922, 0.5633, 0.3772], ["C", "2i", 0.4353, 0.1644, -0.0032], ["C", "2i", 0.4944, 0.8199, 0.8712], ["N", "2i", 0.1942, 0.3106, 0.7279], ["N", "2i", 0.2034, 0.1825, 0.8299], ["N", "2i", 0.2539, 0.7799, 0.2351], ["N", "2i", 0.3484, 0.6726, 0.3454], ["N", "2i", 0.4665, 0.8326, 0.0837], ["H", "2i", 0.064, 0.4544, 0.7086], ["H", "2i", 0.0476, 0.728, 0.0587], ["H", "2i", 0.0642, 0.7722, 0.8641], ["H", "2i", 0.1462, 0.1489, 0.5209], ["H", "2i", 0.1594, 0.9137, 0.172], ["H", "2i", 0.1575, 0.9809, 0.6545], ["H", "2i", 0.1933, 0.4009, 0.5976], ["H", "2i", 0.1572, 0.0293, 0.8929], ["H", "2i", 0.1917, 0.2049, 0.0204], ["H", "2i", 0.3017, 0.5242, 0.7784], ["H", "2i", 0.2492, 0.7843, 0.7187], ["H", "2i", 0.2819, 0.9775, 0.4083], ["H", "2i", 0.2831, 0.5103, 0.3999], ["H", "2i", 0.409, 0.4828, 0.2867], ["H", "2i", 0.4089, 0.8399, 0.5531], ["H", "2i", 0.419, 0.1769, 0.1898], ["H", "2i", 0.484, 0.3865, 0.534], ["Br", "2i", 0.1777, 0.1888, 0.3168]], "relaxed_in": "r²SCAN+rVV10", "starting_structure": "a measured one from the Crystallography Open Database"}, "values": {"filled_shells": {"Au 5d": {"electrons_per_atom": 9.5, "centre_eV": -2.3, "lower_mark_eV": -4.5, "upper_mark_eV": -1.3}, "C 2p": {"electrons_per_atom": 2.8, "centre_eV": -5.2, "lower_mark_eV": -9.4, "upper_mark_eV": -1.2}, "N 2p": {"electrons_per_atom": 3.1, "centre_eV": -5.41, "lower_mark_eV": -10.4, "upper_mark_eV": -1.4}, "H 1s": {"electrons_per_atom": 0.7, "centre_eV": -5.92, "lower_mark_eV": -9.5, "upper_mark_eV": -3.5}, "Br 4p": {"electrons_per_atom": 5.7, "centre_eV": -0.25, "lower_mark_eV": -0.6, "upper_mark_eV": -0.1}}, "shares_within_0.3_eV_of_the_valence_band_top_percent": {"Br 4p": 77, "C 2p": 15, "N 2p": 3, "Au 5d": 2, "H 1s": 1, "the rest": 2}, "shares_within_0.3_eV_of_the_conduction_band_bottom_percent": {"C 2p": 43, "N 2p": 22, "H 1s": 8, "the rest": 25}, "shares_of_the_highest_filled_state_percent": {"C 2p": 51, "Br 4p": 30, "N 2p": 9, "Au 5d": 8, "H 1s": 1, "the rest": 1}, "shares_of_the_lowest_empty_state_percent": {"C 2p": 41, "N 2p": 23, "H 1s": 9, "the rest": 27}}, "ground_state": {"method": "r²SCAN+rVV10", "program": "our DFT code", "energy_above_hull_meV_per_atom": 218, "magnetic_order": "none"}, "notes_on_the_results": {"notes": ["What a shell has below the lowest energy that is counted, as in the 2s bands of N, O and F, is left out, so its count can be short. That limit may run through a band here, so the marks and centres of N 2p may depend on it."]}, "run_times": {"this_property": ["Our DFT code, r²SCAN+rVV10 single point with density of states (78 atoms, 36 k-points, 288-point k-mesh for the density of states): 9.2 min on 16 vCPUs (Intel Xeon)."]}}